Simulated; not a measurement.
{"formula": "LaRhIn5", "space_group": "P4/mmm", "property": "surface energy and work function", "of": {"face": "(1 0 0)", "termination": "half a plane of In, with LaRhIn2 at 2.35 Å beneath it as cut"}, "method": {"name": "r²SCAN on a slab", "program": "dft", "known_error": "In our r²SCAN tests, work functions were 0.2 eV too low on average and up to 0.7 (37 faces of 16 crystals), and five elements' mean surface energies within 21% of measurement; compounds' are untested."}, "notes": ["The surface stress is rough: in our test on one face of a metal, it went from 0.8 to 1.9 N/m with the mesh and the thickness.", "The cut leaves half of one plane on each side, and a face that ends in a whole plane can have very different values.", "The cut breaks 19.5 In–In (2.93 to 3.33 Å), 11.1 La–In (3.33 Å) and 5.6 Rh–In (2.77 Å) bonds per nm², for the two new faces together.", "The slab is bare and stoichiometric. A learned potential (PET-OMat) chose its cut and starting positions, from which r²SCAN relaxed it. A reconstruction may have been missed, and no other thickness was tried."], "structure": {"cell": {"a": 4.704, "c": 7.646}, "sites": [["La", "1a", 0, 0, 0], ["Rh", "1b", 0, 0, 0.5], ["In", "1c", 0.5, 0.5, 0], ["In", "4i", 0, 0.5, 0.3084]], "relaxed_in": "r²SCAN", "starting_structure": "a calculated one from the Materials Project", "slab": {"atoms": 42, "thickness_A": 14.1, "surface_cell": {"a": 4.7, "b": 15.29, "gamma": 90.0}}}, "values": {"surface_energy_J_per_m2": 1.01, "work_function_eV": 3.94, "tensile_surface_stress_averaged_over_directions_N_per_m": 1.1, "outer_atoms_move_out_from_slab_middle_A": {"In": -0.08}}, "ground_state": {"method": "r²SCAN", "program": "dft", "energy_above_hull_meV_per_atom": 0, "magnetic_order": "none"}, "notes_on_the_results": {"notes": ["Another cut of this face gives 0.94 J/m², as the mean of its two sides."]}, "run_times": {"this_property": ["The learned potential PET-OMat, first guess at the structure, which DFT may not use (7 atoms): 11 s on 4 vCPUs (AMD EPYC).", "The learned potential PET-OMat, screening and relaxations of candidate slabs, 4 runs (at most 112 atoms): from 26 s (1 face) to 2.5 min (13 faces) on 16 vCPUs, summing to 4.1 min.", "r²SCAN relaxation in a fixed cell, 5 runs (cell with vacuum): from 15 s (14 atoms, 64 k-points, 5 steps) to 2.1 min (56 atoms, 20 k-points, 5 steps) on 16 vCPUs (AMD EPYC), summing to 5.5 min.", "r²SCAN single point, 4 runs: from 29 s (7 atoms, 1,296 k-points) to 68 s (7 atoms, 1,428 k-points) on 4 vCPUs (AMD EPYC), summing to 3.2 min.", "r²SCAN single point, 6 runs: from 23 s (14 atoms, 672 k-points) to 2.0 min (56 atoms, 42 k-points, cell with vacuum) on 16 vCPUs (AMD EPYC), summing to 6.0 min.", "Together these used 4.4 vCPU-hours.", "These runs were for 5 cuts of its faces together."]}}